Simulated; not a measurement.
{"formula": "K3SbO4", "space_group": "P2/c", "property": "lattice thermal conductivity", "of": {"temperature_K": 300}, "method": {"name": "harmonic phonons by finite displacements in r²SCAN", "program": "Our DFT code for the forces and phonopy 4.13 for the interpolation, with our own scripts for the force constants and sums", "known_error": "In our tests of r²SCAN, 11 of 136 crystals with a measured structure had an imaginary mode, and in 7 crystals whose lowest mode was at 20i to 73i cm⁻¹, VASP's lay within 9 cm⁻¹ of it."}, "notes": ["The values leave out spin–orbit coupling.", "The remaining notes are on the crystal's structure and ground state.", "A real form can lie above another if it is made at high pressure or temperature. DFT can also misrank two forms, as r²SCAN puts rutile above anatase, and hcp Co above bcc.", "The gap in r²SCAN is typically 20 to 30% too narrow, by our tests."], "caution": "Some of these results are doubtful; see the notes after them.", "structure": {"cell": {"a": 6.543, "b": 7.357, "c": 5.671, "beta": 108.36}, "sites": [["K", "2e", 0, 0.1058, 0.25], ["K", "2e", 0, 0.6173, 0.25], ["K", "2f", 0.5, 0.3904, 0.25], ["Sb", "2f", 0.5, 0.8863, 0.25], ["O", "4g", 0.2914, 0.2958, 0.5705], ["O", "4g", 0.3322, 0.0877, 0.0071]], "relaxed_in": "r²SCAN", "starting_structure": "a calculated one from the Materials Project"}, "values": {"conductivity_W_per_m_K": null}, "ground_state": {"method": "r²SCAN", "program": "our DFT code", "energy_above_hull_meV_per_atom": 37, "magnetic_order": "none"}, "notes_on_the_results": {"notes": ["No conductivity was calculated, since the Boltzmann equation needs every phonon to be real.", "There are imaginary modes at 3 of the 8 wavevectors that were calculated. The lowest calculated mode is 44i cm⁻¹ at Γ. It has 82% of its kinetic energy on K and 11% on Sb. K moves furthest. So the crystal would distort at 0 K, unless zero-point motion prevents it. Heat can make such a structure stable, which harmonic phonons can't show.", "The remaining notes are on the crystal's structure and ground state.", "The crystal lies 37 meV per atom above another structure of this formula, one built by analogy with a form of K₃BiO₄, in space group P-1."]}, "run_times": {"this_property": ["Our DFT code, r²SCAN single point, 29 runs (16 atoms, 64 k-points): 22 to 28 s each on 4 vCPUs (AMD EPYC), summing to 12 min.", "Our DFT code, r²SCAN single point, 86 runs (32 atoms, 32 k-points): 12 to 20 s each on 16 vCPUs (AMD EPYC), summing to 22 min.", "Our DFT code, r²SCAN DFPT permittivity and Born charges with their ground state (16 atoms, 60 k-points, further k-points of its own for the field's response): 22 s on 16 vCPUs (AMD EPYC).", "phonopy, phonon spectrum and thermal properties from given force constants (16 atoms): 4 s on 4 vCPUs (AMD EPYC).", "phonopy, phonon density of states from given force constants (16 atoms): 2 s on 4 vCPUs (AMD EPYC).", "Together these used 6.9 vCPU-hours."]}}